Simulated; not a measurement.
{"property": "XPS core-level shifts at a defect", "host": "fluorite CaF₂", "formula": "CaF2", "space_group": "Fm-3m", "defect": "Y on a site of Ca next to a vacancy of F", "symbol": "Y_Ca–v_F(0)", "charge": 0, "series": ["Core-level shifts of Y in fluorite CaF₂", "Core-level shifts of the host's atoms around a guest on a site of Ca next to a vacancy of F in fluorite CaF₂"], "method": "Every value is calculated by DFT, and not measured, in the plane-wave PAW program VASP 6.6.1. The cell has 120 sites, on a lattice from r²SCAN in our DFT code, with one mean-value k-point, a cutoff of 410 eV and the PAW files Ca_sv, F and Y_sv. The start is the lowest state of this charge in an earlier search of many sites, shapes and spins, in r²SCAN and HSE06. Its relaxation is in the meta-GGA r²SCAN, as a closed shell. That state's bonds, charges and core levels are used to choose at most three atoms, within 5.5 Å of the defect. On that structure, r²SCAN, the screened hybrid HSE06 and the GGA PBEsol give each one's binding energy as the difference of two total energies (ΔSCF), without and with a whole core hole. Its electron leaves the cell, the valence electrons relax, and the atoms and the other core electrons are held. The hole has no spin, and there is no spin–orbit coupling. Such an energy holds a constant of the PAW file, so only its shift is given, from a reference in the same supercell. Our own code aligns each cell with the perfect one by its far atoms' core levels, and takes out the potential of a charged defect's images, as Kumagai and Oba's point charges (Phys. Rev. B 89, 195205) in the crystal's calculated static permittivity. Bader charges are from critic2, with the smooth valence density summed in the whole density's basins, so they can differ from all-electron ones. The warm-ups start from neutral atoms' density, which in a charged cell draws a harmless warning from VASP's mixer (BRMIX).", "definitions": "A positive shift is to a higher binding energy. It's that between two peaks of one sample, with one Fermi level, in the limit of few defects. A defect that moves the Fermi level also moves all the peaks together, which isn't counted. A charged defect's own potential is counted, with no screening by free carriers or by a nearby defect of the other sign. The initial-state part is from the Kohn–Sham core level in the ground state, and the screening part is the rest, which is negative where the electrons screen the hole better than at the reference. The final state is the one that an SCF with a closed shell reached, and there are no satellites, widths or intensities. Few atoms lie beside a dilute defect, so a shift doesn't show that its peak could be seen. A small v is a vacancy.", "lab_check": "This method missed its lab check, whose mark was a mean miss of 25%. On 36 shifts of a host's atom with one or two known bonds changed, r²SCAN's mean miss was 0.63 eV, or 56% of the measured shifts' mean size (59% in HSE06 and 52% in PBEsol). Of the 34 that were measured at 0.3 eV or more, it gave 33 the right sign and 1 almost no shift, but it gave the smaller shift of Si–H in silicon the wrong sign. All are lines of O, C, Si, Ge or As, so no metal's line was checked, and none was measured at a lone defect in a bulk crystal. They are of the same bond at a surface, at an interface or in a film, where its strain, screening and charge differ. Our shift was too large in 13 of the 14 where our defect was charged (mostly O–H), and too small in 15 of the 22 where it was neutral. On 6 shifts between two forms of a guest, mostly in heavily doped or implanted samples, r²SCAN's mean miss was 2.55 eV (89%), with every sign right. Most of that miss is from two shifts in SiO₂ between forms of opposite charge, which it made about 2.5 times too large.", "known_error": "In our tests in r²SCAN, a cell about twice as large moved 35 shifts at 16 charged defects by a mean 0.02 eV (1.5% of their mean size) and at most 0.08, and 12 shifts at 6 neutral ones by a mean 0.04 eV (6%) and at most 0.15, at a deep defect in silicon. A cutoff of 600 eV with harder PAW files for the light elements moved 20 shifts by a mean 0.01 eV (0.7%). Like atoms' core levels in the perfect cells differ by up to 0.04 eV, and mostly by under 0.01, so a shift of under 0.1 eV means little. Searching 61 defects again, with three times the random moves, found a lower state at 7 of their 183 stable charges (4%).", "lines": [{"line": "Y 3d", "atom": "Y1", "which": "the defect's own Y", "neighbours_in_r²SCAN": "7 F at 2.29 to 2.50 Å", "Bader_charge_in_r²SCAN_e": 1.33, "against": "the line of Y_Ca(+1) in the same crystal", "note": "With the hole the far atoms feel only part of the charge that they do of a hole in the perfect crystal (50% in r²SCAN, 50% in HSE06 and 54% in PBEsol). So some charge may have fallen towards that hole, or another final state may lie close by, and this shift is less sure.", "shift_eV": {"r²SCAN": -2.49, "HSE06": -2.66, "PBEsol": -2.2}, "agreement_between_methods": "The three methods agree on the sign. They span 0.46 eV, or 19% of their mean size.", "parts_in_r²SCAN_eV": {"initial_state": -1.25, "screening": -1.24}, "alignment_and_images_included_in_r²SCAN_eV": -0.52, "reference_sites_in_r²SCAN": [{"neighbours": "8 F at 2.27 to 2.28 Å", "Bader_charge_e": 2.4}]}, {"line": "F 1s", "atom": "F8", "which": "the F whose bonds the defect changes most, or one of several such, which is on or near a site of its own, 2.3 Å from the nearest part of the defect", "neighbours_in_r²SCAN": "1 Y at 2.32 Å and 3 Ca at 2.40 to 2.41 Å", "Bader_charge_in_r²SCAN_e": -0.85, "against": "the line of F in the perfect crystal", "shift_eV": {"r²SCAN": 0.22, "HSE06": 0.23, "PBEsol": 0.21}, "agreement_between_methods": "The three methods agree on the sign. They span 0.02 eV, or 9% of their mean size.", "parts_in_r²SCAN_eV": {"initial_state": 0.39, "screening": -0.17}, "alignment_and_images_included_in_r²SCAN_eV": -0.02, "reference_sites_in_r²SCAN": [{"neighbours": "4 Ca at 2.35 Å", "Bader_charge_e": -0.85}]}, {"line": "Ca 2p", "atom": "Ca6", "which": "the Ca whose bonds the defect changes most, or one of several such, which is on or near a site of its own, 2.3 Å from the nearest part of the defect", "neighbours_in_r²SCAN": "7 F at 2.36 to 2.44 Å", "Bader_charge_in_r²SCAN_e": 1.59, "against": "the line of Ca in the perfect crystal", "no_value": {"r²SCAN": "With the core hole, the far atoms feel about half of the usual charge or less, by a rough test of ours. So unless a filled defect level is only polarised, the valence band may have given the defect much of an electron, leaving a hole spread over the cell, whose energy this cell can't give."}}], "structure_in_r²SCAN": {"shape": "One Y lies on an 8-fold site of Ca, with 7 F at 2.29 to 2.50 Å. A 4-fold site of F is empty, 2.23 Å from the Y.", "largest_force_eV_per_Å": 0.03, "triplet_above_the_closed_shell_at_this_structure_and_k_point_eV": 1.06, "nearest_and_most_shifted_atoms": {"columns": "atom, x, y and z (Å from the defect's middle), Bader charge (e), and initial-state shift (eV; Ca 2p, F 1s and Y 3d) from its own site in the perfect crystal, or for one of the defect's own atoms from its reference", "rows": ["Y1 0.643 -0.644 0.642 +1.33 -1.25", "F2 -0.592 0.591 2.125 -0.86 +0.36", "F3 2.125 0.592 -0.595 -0.86 +0.35", "F4 -0.593 -2.129 -0.594 -0.86 +0.36", "Ca5 -1.984 1.981 0.673 +1.59 -0.28", "Ca6 0.674 1.982 -1.984 +1.59 -0.28", "Ca7 -1.981 -0.673 -1.985 +1.59 -0.28", "F8 2.027 -2.028 -0.600 -0.85 +0.39", "F9 2.029 0.602 2.023 -0.85 +0.38", "F10 -0.601 -2.029 2.026 -0.85 +0.39", "F11 2.087 -2.086 2.091 -0.85 +0.12", "F12 -0.651 3.415 -0.653 -0.87 -0.11", "F13 -3.417 0.652 -0.652 -0.87 -0.12", "F14 -0.650 0.651 -3.425 -0.87 -0.11", "F15 -0.643 3.337 2.083 -0.85 -0.02", "F16 2.082 3.338 -0.641 -0.85 -0.02"]}, "references": {"Y_Ca(+1)": "One Y lies on an 8-fold site of Ca, with 8 F at 2.27 to 2.28 Å."}, "primitive_cell_Å": ["2.7193 -2.7193 0.0000", "-2.7193 0.0000 -2.7193", "2.7193 2.7193 0.0000"], "supercell_matrix": [[-4, -3, -1], [-2, 2, 1], [-2, -3, -4]], "nearest_image_Å": 12.8}, "run_times": ["r²SCAN relaxation in VASP, with core levels and a triplet's single point, 2 runs (119 to 120 atoms): 486 to 604 s each on 16 vCPUs (AMD EPYC, Intel Xeon).", "r²SCAN relaxation of the perfect cell in VASP, with core levels (120 atoms): 213 s on 16 vCPUs (AMD EPYC).", "r²SCAN single point in VASP, and its Bader charges in critic2, 3 runs (119 to 120 atoms): 135 to 225 s each on 16 vCPUs (AMD EPYC, Intel Xeon).", "r²SCAN single points without a core hole and with each, in VASP, from a semilocal warm-up, 4 runs (119 to 120 atoms): 444 to 1,141 s each on 16 vCPUs (AMD EPYC, Intel Xeon).", "HSE06 single point without a core hole, in VASP, from a semilocal warm-up, 3 runs (119 to 120 atoms): 873 to 1,107 s each on 16 vCPUs (AMD EPYC, Intel Xeon).", "HSE06 single point with a core hole, in VASP, from a semilocal warm-up, 4 runs (119 to 120 atoms): 835 to 1,341 s each on 16 vCPUs (AMD EPYC, Intel Xeon).", "PBEsol single points without a core hole and with each, in VASP, from a semilocal warm-up, 3 runs (119 to 120 atoms): 162 to 478 s each on 16 vCPUs (AMD EPYC, Intel Xeon).", "PBEsol single point without a core hole, in VASP, from a semilocal warm-up (120 atoms): 163 s on 16 vCPUs (AMD EPYC)."]}